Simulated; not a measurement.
{"formula": "Ba4Ir3Ag", "space_group": "Pm", "property": "electric field gradients and quadrupole couplings", "method": {"name": "r²SCAN", "program": "dft", "known_error": "These runs use's own PAW data, which differ from the ground state's."}, "notes": ["The gradients are for atoms at rest. Vzz is the tensor's principal value of largest size. A coupling is the size of eQVzz/h, for the isotope's tabulated quadrupole moment Q (Stone, IAEA, INDC(NDS)-0833, 2021). A site's number counts its element's sites in the structure's order.", "Spin–orbit coupling is left out, which can move the gradients at and beside Ir. In our tests it moved some heavy elements' by next to nothing, and Bi's in Bi₂Se₃ by over half."], "caution": "Some of these results are doubtful; see the notes after them.", "structure": {"cell": {"a": 6.15, "b": 4.589, "c": 8.775, "beta": 92.75}, "sites": [["Ba", "1a", 0, 0, 0], ["Ba", "1a", 0.3122, 0, 0.5056], ["Ba", "1b", 0.509, 0.5, 0.8746], ["Ba", "1b", 0.7853, 0.5, 0.3487], ["Ir", "1a", 0.5165, 0, 0.1418], ["Ir", "1a", 0.853, 0, 0.6543], ["Ir", "1b", 0.9644, 0.5, 0.696], ["Ag", "1b", 0.2885, 0.5, 0.2119]], "relaxed_in": "r²SCAN", "starting_structure": "a calculated one from the Open Quantum Materials Database"}, "values": {"sites": {"Ba1": {"Vzz_1e21_V_per_m2": -8.2, "asymmetry": 0.03, "isotope": "137Ba", "quadrupole_coupling_size_MHz": 46.8, "highest_NQR_line_MHz": 23.4}, "Ba2": {"Vzz_1e21_V_per_m2": -8.26, "asymmetry": 0.35, "isotope": "137Ba", "quadrupole_coupling_size_MHz": 47.2, "highest_NQR_line_MHz": 24.0}, "Ba3": {"Vzz_1e21_V_per_m2": -8.67, "asymmetry": 0.09, "isotope": "137Ba", "quadrupole_coupling_size_MHz": 49.5, "highest_NQR_line_MHz": 24.8}, "Ba4": {"Vzz_1e21_V_per_m2": -10.6, "asymmetry": 0.75, "isotope": "137Ba", "quadrupole_coupling_size_MHz": 60.6, "highest_NQR_line_MHz": 33.0}, "Ir1": {"Vzz_1e21_V_per_m2": 12.3, "asymmetry": 0.5, "Vzz_axis": "at 88° to its shortest bond (to Ag)", "isotope": "191Ir", "quadrupole_coupling_size_MHz": 243, "highest_NQR_line_MHz": 126}, "Ir2": {"Vzz_1e21_V_per_m2": -2.88, "asymmetry": 0.29, "Vzz_axis": "at 73° to its shortest bond (to Ir)", "isotope": "191Ir", "quadrupole_coupling_size_MHz": 56.8, "highest_NQR_line_MHz": 28.8}, "Ir3": {"Vzz_1e21_V_per_m2": -4.11, "asymmetry": 0.48, "Vzz_axis": "at 75° to its shortest bond (to Ir)", "isotope": "191Ir", "quadrupole_coupling_size_MHz": 81.2, "highest_NQR_line_MHz": 42.1}, "Ag": {"Vzz_1e21_V_per_m2": 10.4, "asymmetry": 0.81}}}, "ground_state": {"method": "r²SCAN", "program": "dft", "energy_above_hull_meV_per_atom": 94, "magnetic_order": "none"}, "notes_on_the_results": {"notes": ["By Löwdin's projections in the DFT code, Ir1's d orbitals hold 8.40 electrons, and dxy + dx²−y² − (dxz + dyz)/2 − dz² is −0.05, with z along the axis of Vzz; Ir2's d orbitals hold 8.03 electrons, and dxy + dx²−y² − (dxz + dyz)/2 − dz² is −0.28, with z along the axis of Vzz; Ir3's d orbitals hold 8.02 electrons, and dxy + dx²−y² − (dxz + dyz)/2 − dz² is −0.26, with z along the axis of Vzz. These counts move charge from anions to cations, so they compare only between sites with like neighbours, and to about 0.03 electron. A positive imbalance makes Vzz more positive, but uneven p orbitals, which aren't counted, often outweigh it.", "The gradient at Ir1, Ir2 and Ir3 is less sure than the known error says.", "At Ba1, Ba2, Ba3, Ba4 and Ag, a coarser mesh of k-points may change the gradient by up to a quarter, or by 0.04 × 10²¹ V/m² where it is small.", "Where the asymmetry is near 1, Vzz's sign and axis say little."]}, "run_times": {"this_property": ["r²SCAN single point with electric field gradients (8 atoms, 1,638 k-points): 44 s on 16 vCPUs (Intel Xeon).", "r²SCAN single point with electric field gradients on a coarser k-mesh as a check (8 atoms, 792 k-points): 1.8 min on 4 vCPUs (Intel Xeon).", "r²SCAN single point (8 atoms, 360 k-points): 24 s on 16 vCPUs (AMD EPYC).", "Together these used 25 vCPU-minutes."]}}